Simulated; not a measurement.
{"formula": "BaZrF6", "space_group": "R-3m", "property": "refractive index and optical absorption", "method": {"name": "r²SCAN by independent particles, moved to HSE06's gap, without excitons, local fields, phonons or spin–orbit coupling", "program": "dft", "known_error": "In our tests on 54 crystals with direct gaps over 1.2 eV, it missed the refractive index measured below the gap by 3% on average, while Abbe numbers were about a quarter too high, and absorption near the edge was often only half the measured."}, "notes": ["The onsets rest on HSE06's gap, which is too narrow in such halides, and leave out excitons, which lower a real edge and so take back part of that error. In our tests on five, that gap lay from 1.5 eV under the measured edge of absorption to 0.3 above it.", "The remaining notes are on the crystal's structure and ground state.", "The gap of a halide in r²SCAN is typically 25 to 35% too narrow, by our tests."], "structure": {"cell": {"a": 7.546, "c": 7.553}, "sites": [["Ba", "3a", 0, 0, 0], ["Zr", "3b", 0, 0, 0.5], ["F", "18h", 0.1207, 0.8793, 0.6655]], "relaxed_in": "r²SCAN", "starting_structure": "a calculated one from the Alexandria database"}, "values": {"refractive_index_at_long_wavelengths": 1.53, "electronic_permittivity": 2.34, "refractive_index_at_589_nm": 1.54, "refractive_index_at_589_nm_by_polarisation": {"across c": 1.53, "along c": 1.56}, "birefringence_at_long_wavelengths": 0.029, "birefringence_at_589_nm": 0.03, "abbe_number": 84, "onset_of_direct_absorption_at_1_per_μm_eV": 8.97, "onset_above_band_gap_eV": 0.18, "onset_of_direct_absorption_at_10_per_μm_eV": 9.09, "direct_absorption_at_589_nm_per_μm": 0, "efficiency_of_an_ideal_solar_cell_0.5_μm_thick_by_direct_absorption_percent": 0.0}, "ground_state": {"method": "r²SCAN", "program": "dft", "energy_above_hull_meV_per_atom": 45, "magnetic_order": "none"}, "notes_on_the_results": {"notes": ["Every transition is moved up by 1.52 eV, which makes the least direct gap 8.80 eV, as in HSE06. That is also its band gap, to within 0.02 eV.", "The transition across r²SCAN's least direct gap, at Γ, is forbidden or nearly so: its Kane energy 2|p|²/m is under 0.01 eV. The first transition at that point whose mean Kane energy is 1 eV or more lies 0.63 eV higher.", "The polarisations' onsets lie close together: their spread, from where one reaches 1 per μm to where all do, is 0.06 eV.", "Up to 16 eV, the mean ε₂, smoothed by 0.1 eV, has peaks of 3.8 at 10.1 eV and 3.5 at 13.0 eV.", "The remaining notes are on the crystal's structure and ground state.", "The crystal lies 45 meV per atom above another structure of this formula, a measured one (COD 2106543) in space group P2_1/c."]}, "run_times": {"this_property": ["HSE06 single point with band energies (8 atoms, 54 k-points, bands at 4 k-points): 10 s on 16 vCPUs (AMD EPYC).", "r²SCAN single point with independent-particle optics (8 atoms, 175 k-points, 73 bands, k·p interpolation between the k-points): 23 s on 4 vCPUs (AMD EPYC).", "r²SCAN single point with independent-particle optics (8 atoms, 175 k-points, 1 k-point for the optics, 30 empty bands): 8 s on 4 vCPUs (AMD EPYC).", "Together these used 4.7 vCPU-minutes."]}}